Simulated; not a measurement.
{"series": "Ions by the loss of NH3 from Ni(CO)ₙ(NH3), in the gas", "what_changes": "the number of CO ligands, n", "about": "These values are gathered from the members' own records, and the series may have further members that aren't given here. A pair of members is compared in the methods that have both. The methods disagree on it if two put it in opposite orders, each by more than any stated margin, and it's otherwise too close to tell if one is within that margin. Signs are counted likewise. A percentage is null where the mean size is within the margin. Agreement between methods doesn't show that they're right.", "quantities": [{"quantity": "the threshold at 0 K of dissociative ionisation, in eV", "methods_and_checks": ["A threshold is the least energy that an electron has to bring for the parts at rest, with no barrier or resonance calculated, and a negative one means that the step gives out energy. Single points in PySCF, in a triple-zeta basis with diffuse functions (quadruple zeta for CCSD(T)), on ωB97X-D3(BJ) structures, with a shared spin–orbit shift and, unless the value is vertical, zero-point energy. A member may never have been made. Each ion has the lowest form that any start reached. Other isomers weren't searched for, and may lie lower. The check that follows covers only the members that are marked as within it. On 16 measured thresholds of dissociative ionisation (of halomethanes, three hydrides and three carbonyls), ωB97M-V is off by a mean of 0.25 eV (2.1%), which passes the limit of 3% that was set beforehand, as do its trends."], "members": [{"member": "e⁻ + Ni(NH3) → Ni⁺ + NH3 + 2 e⁻", "note": "The methods disagree on the spin of Ni(NH3): the triplet is lower in r²SCAN-D4, by up to 0.10 eV. The relaxed Ni(NH3) is taken as the singlet in every method. In ωB97M-V, Ni(NH3) is a mixture of spins (⟨S²⟩ is 0.83, against 0.00 for a pure singlet), and no energy is corrected for that.", "ωB97M-V": 8.21, "PBE0-D3(BJ)": 8.51, "r²SCAN-D4": 8.97, "B2GP-PLYP-D3(BJ)": 8.31, "CCSD(T)": 8.39}, {"member": "e⁻ + Ni(CO)2(NH3) → Ni(CO)2⁺ + NH3 + 2 e⁻", "note": "ωB97M-V is 0.84 eV from CCSD(T) for this value, so the main value is unsure. CCSD(T) is unsure, since its triples move it by 1.39 eV for this value. Its own record has more doubts.", "ωB97M-V": 8.1, "PBE0-D3(BJ)": 8.44, "r²SCAN-D4": 9.42, "B2GP-PLYP-D3(BJ)": 10.21, "CCSD(T)": 8.94}, {"member": "e⁻ + Ni(CO)3(NH3) → Ni(CO)3⁺ + NH3 + 2 e⁻", "note": "ωB97M-V is 0.89 eV from CCSD(T) for this value, so the main value is unsure. CCSD(T) is unsure, since its triples move it by 1.47 eV for this value. Its own record has more doubts.", "ωB97M-V": 8.11, "PBE0-D3(BJ)": 8.46, "r²SCAN-D4": 9.44, "B2GP-PLYP-D3(BJ)": 10.6, "CCSD(T)": 9.0}], "agreement": {"margin": 0.05, "all methods": {"on_each_member's_sign": {"agree": 3, "disagree": 0}, "on_each_pair's_order": {"agree": 0, "disagree": 2, "too_close_to_tell": 1}}, "PBE0-D3(BJ) against ωB97M-V": {"on_each_member's_sign": {"agree": 3, "disagree": 0}, "on_each_pair's_order": {"agree": 1, "disagree": 0, "too_close_to_tell": 2}, "mean_difference": 0.33, "mean_absolute_difference_as_percent_of_the_mean_size": 4.1, "mean_absolute_difference_in_changes_between_members_as_percent_of_their_mean_size": 45.5}, "r²SCAN-D4 against ωB97M-V": {"on_each_member's_sign": {"agree": 3, "disagree": 0}, "on_each_pair's_order": {"agree": 0, "disagree": 2, "too_close_to_tell": 1}, "mean_difference": 1.14, "mean_absolute_difference_as_percent_of_the_mean_size": 14.0, "mean_absolute_difference_in_changes_between_members_as_percent_of_their_mean_size": 518.2}, "B2GP-PLYP-D3(BJ) against ωB97M-V": {"on_each_member's_sign": {"agree": 3, "disagree": 0}, "on_each_pair's_order": {"agree": 0, "disagree": 2, "too_close_to_tell": 1}, "mean_difference": 1.57, "mean_absolute_difference_as_percent_of_the_mean_size": 19.2, "mean_absolute_difference_in_changes_between_members_as_percent_of_their_mean_size": 2172.7}, "CCSD(T) against ωB97M-V": {"on_each_member's_sign": {"agree": 3, "disagree": 0}, "on_each_pair's_order": {"agree": 0, "disagree": 2, "too_close_to_tell": 1}, "mean_difference": 0.637, "mean_absolute_difference_as_percent_of_the_mean_size": 7.8, "mean_absolute_difference_in_changes_between_members_as_percent_of_their_mean_size": 645.5}}}, {"quantity": "the threshold at 0 K of dissociative attachment, with the electron on what remains, in eV", "methods_and_checks": ["A threshold is the least energy that an electron has to bring for the parts at rest, with no barrier or resonance calculated, and a negative one means that the step gives out energy. Single points in PySCF, in a triple-zeta basis with diffuse functions (quadruple zeta for CCSD(T)), on ωB97X-D3(BJ) structures, with a shared spin–orbit shift and, unless the value is vertical, zero-point energy. A member may never have been made. Each ion has the lowest form that any start reached. Other isomers weren't searched for, and may lie lower. Thresholds of attachment aren't checked against measurements."], "members": [{"member": "e⁻ + Ni(NH3) → Ni⁻ + NH3", "note": "The methods disagree on the spin of Ni(NH3): the triplet is lower in r²SCAN-D4, by up to 0.10 eV. The relaxed Ni(NH3) is taken as the singlet in every method. In ωB97M-V, Ni(NH3) is a mixture of spins (⟨S²⟩ is 0.83, against 0.00 for a pure singlet), and no energy is corrected for that.", "ωB97M-V": -0.35, "PBE0-D3(BJ)": -0.32, "r²SCAN-D4": -0.29, "B2GP-PLYP-D3(BJ)": -0.33, "CCSD(T)": -0.38}, {"member": "e⁻ + Ni(CO)2(NH3) → Ni(CO)2⁻ + NH3", "note": "The double hybrid lies 2.10 eV outside the other functionals' range for this value. Either side may be wrong, as where one determinant describes a species badly. In the reference determinant of CCSD(T), Ni(CO)2⁻ is a mixture of spins (⟨S²⟩ is 1.10, against 0.75 for a pure doublet), which makes CCSD(T) and B2GP-PLYP-D3(BJ) less sure.", "ωB97M-V": 0.42, "PBE0-D3(BJ)": 0.26, "r²SCAN-D4": 0.33, "B2GP-PLYP-D3(BJ)": 2.52, "CCSD(T)": 0.69}, {"member": "e⁻ + Ni(CO)3(NH3) → Ni(CO)3⁻ + NH3", "note": "In the reference determinant of B2GP-PLYP-D3(BJ), Ni(CO)3⁻ is a mixture of spins (⟨S²⟩ is 0.99, against 0.75 for a pure doublet), which makes B2GP-PLYP-D3(BJ) less sure.", "ωB97M-V": -0.35, "PBE0-D3(BJ)": -0.6, "r²SCAN-D4": -0.68, "B2GP-PLYP-D3(BJ)": 0.16, "CCSD(T)": -0.26}], "agreement": {"margin": 0.05, "all methods": {"on_each_member's_sign": {"agree": 2, "disagree": 1}, "on_each_pair's_order": {"agree": 2, "disagree": 1}}, "PBE0-D3(BJ) against ωB97M-V": {"on_each_member's_sign": {"agree": 3, "disagree": 0}, "on_each_pair's_order": {"agree": 2, "disagree": 0, "too_close_to_tell": 1}, "mean_difference": -0.127, "mean_absolute_difference_as_percent_of_the_mean_size": 39.3, "mean_absolute_difference_in_changes_between_members_as_percent_of_their_mean_size": 36.4}, "r²SCAN-D4 against ωB97M-V": {"on_each_member's_sign": {"agree": 3, "disagree": 0}, "on_each_pair's_order": {"agree": 2, "disagree": 0, "too_close_to_tell": 1}, "mean_difference": -0.12, "mean_absolute_difference_as_percent_of_the_mean_size": 42.9, "mean_absolute_difference_in_changes_between_members_as_percent_of_their_mean_size": 50.6}, "B2GP-PLYP-D3(BJ) against ωB97M-V": {"on_each_member's_sign": {"agree": 2, "disagree": 1}, "on_each_pair's_order": {"agree": 2, "disagree": 0, "too_close_to_tell": 1}, "mean_difference": 0.877, "mean_absolute_difference_as_percent_of_the_mean_size": 234.8, "mean_absolute_difference_in_changes_between_members_as_percent_of_their_mean_size": 270.1}, "CCSD(T) against ωB97M-V": {"on_each_member's_sign": {"agree": 3, "disagree": 0}, "on_each_pair's_order": {"agree": 2, "disagree": 0, "too_close_to_tell": 1}, "mean_difference": 0.11, "mean_absolute_difference_as_percent_of_the_mean_size": 34.8, "mean_absolute_difference_in_changes_between_members_as_percent_of_their_mean_size": 39.0}}}]}